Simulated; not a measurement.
{"formula": "K5Ti2S6", "space_group": "C2/c", "property": "Bader charges", "method": {"name": "r²SCAN+rVV10, with Bader's analysis of the density", "program": "our DFT code", "known_error": "In our tests on over 100 crystals, our DFT code's and VASP's mean charges of an element differed by 0.01 e in the median, and by about 0.3 e at most, in perchlorates, where our DFT code's match a calculation with all the electrons."}, "notes": ["A Bader charge is not an oxidation state: in a salt it's usually smaller, and in an alloy it also counts how the atoms share the space.", "Our own script averages the atoms' charges, and gives any maximum of the density on a bond between two like atoms of a non-metal or metalloid to those atoms.", "The remaining notes are on the crystal's structure and ground state.", "Without a U, the gap in r²SCAN+rVV10 of a compound with moments on an open d shell can be several times too narrow.", "r²SCAN+rVV10 can choose the wrong magnetic order, or give one to a crystal that really has none."], "caution": "The crystal's structure or ground state is in some doubt; see the notes after the results.", "structure": {"cell": {"a": 12.422, "b": 7.809, "c": 16.488, "beta": 102.04}, "sites": [["K", "4e", 0, 0.1374, 0.25], ["K", "8f", 0.0547, 0.2392, 0.999], ["K", "8f", 0.1597, 0.393, 0.7268], ["Ti", "8f", 0.227, 0.3675, 0.4283], ["S", "8f", 0.0573, 0.4608, 0.3724], ["S", "8f", 0.1432, 0.038, 0.6391], ["S", "8f", 0.2229, 0.0659, 0.4303]], "relaxed_in": "r²SCAN+rVV10", "starting_structure": "a calculated one from the Alexandria database"}, "values": {"mean_charges_e": {"K": 0.83, "Ti": 1.7, "S": -1.26}, "mean_basin_volumes_Å3": {"K": 22.7, "Ti": 10.8, "S": 40.4}}, "ground_state": {"method": "r²SCAN+rVV10", "program": "our DFT code", "energy_above_hull_meV_per_atom": 13, "magnetic_order": "ferromagnetic", "kind_of_order_is_decided_in_this_method": false}, "notes_on_the_results": {"notes": ["The basins leave out 3% of the cell, where the density is under 0.001 electrons per bohr³.", "The remaining notes are on the crystal's structure and ground state.", "The magnetic order is undecided, since the lowest states are too close to rank with confidence."]}, "run_times": {"this_property": ["Our DFT code, r²SCAN+rVV10 single point with Bader charges (26 atoms, 50 k-points, spin-polarised): 90 s on 16 vCPUs (Intel Xeon)."]}}